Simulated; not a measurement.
{"material": "amorphous SiO₂/largely crystalline HfO₂ with an oxide layer of 75% Al and 25% Ba", "family": "dipole layers between amorphous silica and largely crystalline hafnia", "design": {"dopant": "Ba", "codopant": "Al", "share": 75}, "added_cations_1e14_per_cm2": {"Al": 5.44, "Ba": 1.81}, "method": "Learned potentials made this structure. NEP89 quenched the two films, and PET-MAD relaxed them, and then, with every mass set to 25 u, melted the middle of the stack at 5000 K, held it at 3200 K for 4.5 ps, cooled it to 1400 K in 9 ps and then to 100 K, and relaxed it. r²SCAN at 500 eV (PAW, Γ point, dipole correction) then relaxed it for up to 12 steps, towards 0.12 eV/Å. Atoms tagged 0 stayed where the potentials put them, and those tagged 2 moved as one body. The undoped stacks' and crystalline oxides' values were calculated beforehand in the DFT code, with the same PAW files. A threshold shift is the vacuum step of a blank, which is the same stack with a layer of HfO₂, less this stack's.", "check_against_measurements": "This method missed its check: for six elements, differences between mean shifts were 0.32 V off, where 0.25 was allowed and predicting no change gives 0.44. That supports a large change's direction, and not its size. The other quantities are unchecked. Measured with Al alone, in other stacks: +40 mV for each 10¹⁴/cm² (Suarez-Segovia et al., IEEE Electron Device Letters), and +0.12 V for 0.56 nm of its oxide (Zheng et al., IEEE Transactions on Electron Devices, 2022). No measured shift was compared for Ba.", "limits": "There is no silicon channel, gate metal or fixed charge, and the layer was put at the interface by hand. The potentials have no explicit long-range electrostatics. PET-MAD's energies favour large dipoles more than r²SCAN's do, so it probably exaggerates differences between layers. The slab's free faces can set its gap. The melt's height is fixed by an assumed volume for each oxide, which the added thickness mostly repeats.", "note": "This is one small glass. Its step scatters from glass to glass by 0.6 to 1.2 V, depending on the layer, so only the mean of many is a prediction. A state's shares are as the DFT code divides it among the atoms, and another division would give other shares.", "zero_of_the_shifts": "The blank only adds HfO₂ to HfO₂, which should shift nothing, yet its vacuum step lies 0.26 ± 0.05 V from that of the stack with no layer, for an unknown cause. So the zero of these shifts is unsure by about that much, and those from the blank were mostly more negative than the measured ones.", "threshold_shift_of_all_cells_V": {"mean": -0.43, "standard_error": 0.08, "cells": 127, "mean_from_the_stack_with_no_layer": -0.165}, "r2SCAN": {"vacuum_step_hafnia_less_silica_eV": -2.595, "slab_gap_eV": 2.843, "highest_filled_state_shares": {"O": 0.94, "Si": 0.04, "Hf": 0.0, "Ba": 0.01, "Al": 0.0}, "lowest_empty_state_shares": {"O": 0.39, "Si": 0.0, "Hf": 0.61, "Ba": 0.0, "Al": 0.0}, "threshold_shift_V": 1.23, "largest_force_left_eV_per_angstrom": 0.089, "dopants": {"Al": {"effective_coordination_number": 3.86, "oxygen_bond_angstrom": 1.764, "share_of_its_oxygens_on_Si": 0.5, "share_of_its_oxygens_on_Hf": 0.5}, "Ba": {"effective_coordination_number": 4.04, "oxygen_bond_angstrom": 2.63, "share_of_its_oxygens_on_Si": 1.0, "share_of_its_oxygens_on_Hf": 0.0}}, "Si_O_Si_bridges": 41, "oxygens_on_one_Si": 14, "O_O_bonds": 0}, "structure_from_the_learned_potentials": {"cell_angstrom": [10.5, 10.5, 29.0], "elements": "O O O O O Si Si O Si Si Si Si O O O O O O Si O O O Si O Si Si O Si Si O O O O O O Si O O O O Si O O O O Si Si Si O O O Si Si Si O O O O O O O Si O O O Si O O Si Si O O Hf O O O Hf Hf O O O O Hf O O Hf O O Hf O Hf O O O Hf O O O O O Hf Hf O O O O O O O Hf O O O O O O O Hf Hf Hf Hf O O O O O Hf O O Hf Hf O O Hf Hf O O Hf Hf O Hf Hf O O Ba O O O O O Ba O Al Al O O O Al Al O O Al Al", "tags": "0001110111010010110000111011001110100011000101001010110000100111100011111221121121211121112222111222211222222112111211222111222222121121121112211111111111111111111", "positions_angstrom": [[0.65, 7.372, 8.718], [7.923, 1.244, 8.947], [8.606, 9.774, 5.934], [0.372, 4.045, 11.917], [3.061, 10.252, 10.85], [8.028, 6.594, 10.067], [7.054, 9.508, 6.377], [6.842, 6.725, 11.141], [7.994, 2.829, 9.303], [5.35, 7.122, 11.604], [3.577, 5.791, 7.309], [4.663, 0.286, 14.043], [9.646, 9.429, 8.242], [1.666, 3.479, 5.382], [9.053, 7.851, 10.255], [0.365, 2.667, 7.48], [2.769, 3.844, 10.722], [1.0, 10.093, 15.349], [6.63, 6.561, 7.112], [2.725, 1.775, 7.004], [2.504, 6.864, 6.71], [7.392, 6.573, 8.557], [8.753, 3.089, 14.242], [1.378, 1.62, 11.404], [6.543, 7.06, 14.436], [6.426, 0.661, 8.684], [5.49, 0.429, 9.97], [9.365, 3.948, 11.342], [10.016, 9.482, 6.674], [9.395, 3.806, 5.609], [9.382, 2.867, 10.17], [8.929, 5.365, 10.663], [5.905, 10.371, 14.959], [0.58, 0.2, 6.491], [4.031, 3.921, 15.934], [1.262, 1.297, 7.493], [8.175, 3.65, 7.922], [7.003, 2.709, 5.683], [6.777, 3.338, 10.177], [4.425, 5.871, 11.095], [0.353, 3.848, 6.334], [1.536, 0.612, 8.922], [5.041, 6.431, 7.401], [2.489, 3.432, 13.209], [3.737, 4.37, 6.563], [2.223, 9.08, 15.09], [5.783, 1.675, 5.992], [3.136, 2.977, 5.998], [8.045, 7.462, 13.921], [4.432, 2.27, 5.265], [9.987, 2.086, 14.471], [7.929, 3.869, 6.336], [2.917, 5.482, 10.393], [1.593, 0.28, 10.487], [6.676, 9.743, 7.95], [6.801, 7.912, 6.207], [5.627, 1.62, 7.627], [6.175, 0.134, 5.55], [4.925, 8.507, 10.921], [0.434, 5.36, 6.95], [0.163, 8.031, 6.257], [10.279, 8.554, 9.454], [0.537, 9.504, 10.577], [5.469, 7.342, 13.231], [3.37, 9.872, 14.227], [0.928, 6.899, 7.163], [2.892, 5.455, 8.74], [7.207, 5.324, 6.225], [4.641, 10.084, 11.053], [1.753, 3.174, 11.811], [1.846, 6.384, 11.077], [6.782, 7.938, 15.918], [0.171, 2.732, 18.415], [1.52, 0.13, 21.722], [10.264, 8.236, 23.732], [5.015, 6.303, 17.667], [6.724, 7.665, 18.006], [3.267, 1.547, 22.205], [8.948, 4.501, 15.033], [10.316, 1.288, 20.007], [6.768, 0.177, 23.677], [6.676, 1.035, 19.907], [10.265, 6.796, 22.208], [10.464, 3.969, 20.12], [1.985, 3.938, 18.493], [8.678, 4.764, 19.648], [5.015, 7.91, 21.918], [3.02, 9.216, 19.518], [1.541, 0.082, 19.661], [2.964, 8.748, 16.557], [5.016, 9.383, 23.307], [8.527, 5.382, 21.722], [3.266, 0.178, 23.678], [8.513, 7.908, 21.921], [3.222, 2.632, 17.531], [3.3, 1.25, 20.187], [6.765, 4.056, 19.941], [6.762, 8.236, 23.735], [5.016, 2.662, 21.915], [6.768, 5.426, 23.677], [5.016, 4.133, 23.306], [1.384, 5.445, 19.618], [8.542, 2.698, 18.888], [10.269, 5.427, 23.682], [3.266, 5.428, 23.68], [3.267, 8.238, 23.733], [8.527, 0.13, 21.722], [1.518, 5.38, 21.723], [10.268, 0.176, 23.68], [9.994, 7.704, 18.165], [10.085, 6.513, 19.971], [8.516, 2.659, 21.92], [3.318, 6.289, 19.959], [8.156, 8.957, 18.452], [0.029, 9.473, 18.898], [1.516, 7.908, 21.922], [7.386, 2.307, 14.659], [3.368, 7.802, 18.139], [3.265, 6.798, 22.207], [6.764, 6.797, 22.208], [1.516, 9.383, 23.308], [4.755, 3.803, 18.426], [5.231, 8.862, 18.526], [1.449, 6.967, 18.21], [5.021, 0.134, 21.722], [10.268, 2.986, 23.729], [8.517, 9.382, 23.307], [6.764, 2.987, 23.731], [1.519, 2.659, 21.918], [1.519, 4.132, 23.307], [8.726, 0.432, 18.792], [3.268, 2.986, 23.732], [6.599, 6.733, 19.94], [5.18, 5.313, 19.662], [6.765, 1.549, 22.207], [9.9, 4.488, 17.696], [9.88, 1.173, 17.265], [8.52, 4.132, 23.307], [4.827, 0.075, 19.574], [2.041, 2.37, 15.969], [6.493, 2.57, 18.405], [10.268, 1.546, 22.206], [5.017, 5.383, 21.721], [7.298, 0.991, 17.317], [5.607, 3.378, 12.272], [6.112, 5.621, 15.001], [5.123, 0.216, 12.457], [8.239, 6.201, 17.946], [6.925, 4.095, 17.023], [9.691, 7.747, 16.262], [0.274, 6.744, 12.91], [8.683, 10.238, 15.266], [10.254, 0.725, 15.542], [8.527, 4.867, 16.655], [1.814, 7.731, 14.399], [4.763, 1.313, 17.985], [4.36, 1.851, 14.251], [8.481, 8.501, 15.298], [7.239, 0.788, 15.538], [8.468, 3.571, 12.659], [1.757, 1.377, 18.227], [3.086, 2.929, 14.727], [5.397, 4.886, 16.431]]}, "structure_after_r2SCAN": {"cell_angstrom": [10.5, 10.5, 29.0], "elements": "O O O O O Si Si O Si Si Si Si O O O O O O Si O O O Si O Si Si O Si Si O O O O O O Si O O O O Si O O O O Si Si Si O O O Si Si Si O O O O O O O Si O O O Si O O Si Si O O Hf O O O Hf Hf O O O O Hf O O Hf O O Hf O Hf O O O Hf O O O O O Hf Hf O O O O O O O Hf O O O O O O O Hf Hf Hf Hf O O O O O Hf O O Hf Hf O O Hf Hf O O Hf Hf O Hf Hf O O Ba O O O O O Ba O Al Al O O O Al Al O O Al Al", "tags": "0001110111010010110000111011001110100011000101001010110000100111100011111221121121211121112222111222211222222112111211222111222222121121121112211111111111111111111", "positions_angstrom": [[0.65, 7.372, 8.718], [7.923, 1.244, 8.947], [8.606, 9.774, 5.934], [0.273, 4.007, 11.959], [3.035, 10.257, 10.832], [7.987, 6.58, 10.07], [7.054, 9.508, 6.377], [6.775, 6.702, 11.114], [7.994, 2.823, 9.279], [5.257, 7.052, 11.523], [3.577, 5.791, 7.309], [4.538, 0.124, 13.968], [9.646, 9.429, 8.242], [1.666, 3.479, 5.382], [9.037, 7.823, 10.257], [0.365, 2.667, 7.48], [2.644, 3.79, 10.658], [0.832, 9.954, 15.216], [6.63, 6.561, 7.112], [2.725, 1.775, 7.004], [2.504, 6.864, 6.71], [7.392, 6.573, 8.557], [8.588, 2.957, 14.154], [1.292, 1.579, 11.404], [6.361, 6.948, 14.339], [6.426, 0.661, 8.684], [5.483, 0.402, 9.97], [9.284, 3.907, 11.328], [10.016, 9.482, 6.674], [9.395, 3.806, 5.609], [9.387, 2.868, 10.13], [8.865, 5.346, 10.692], [5.737, 10.209, 14.937], [0.58, 0.2, 6.491], [3.848, 3.747, 15.865], [1.262, 1.297, 7.493], [8.175, 3.65, 7.922], [7.003, 2.709, 5.683], [6.777, 3.329, 10.149], [4.36, 5.773, 11.056], [0.353, 3.848, 6.334], [1.536, 0.612, 8.922], [5.041, 6.431, 7.401], [2.434, 3.383, 13.146], [3.737, 4.37, 6.563], [2.071, 8.949, 14.992], [5.783, 1.675, 5.992], [3.136, 2.977, 5.998], [7.862, 7.339, 13.824], [4.432, 2.27, 5.265], [9.826, 1.962, 14.389], [7.929, 3.869, 6.336], [2.844, 5.429, 10.372], [1.555, 0.258, 10.476], [6.676, 9.743, 7.95], [6.801, 7.912, 6.207], [5.627, 1.62, 7.627], [6.175, 0.134, 5.55], [4.83, 8.413, 10.781], [0.434, 5.36, 6.95], [0.163, 8.031, 6.257], [10.259, 8.535, 9.446], [0.513, 9.48, 10.572], [5.297, 7.284, 13.151], [3.227, 9.735, 14.144], [0.928, 6.899, 7.163], [2.892, 5.455, 8.74], [7.207, 5.324, 6.225], [4.605, 9.996, 10.984], [1.651, 3.141, 11.775], [1.776, 6.32, 11.071], [6.595, 7.801, 15.828], [-0.097, 2.573, 18.306], [1.234, -0.086, 21.597], [9.979, 8.02, 23.607], [4.776, 6.121, 17.544], [6.476, 7.51, 17.899], [2.982, 1.331, 22.08], [8.742, 4.36, 14.959], [10.039, 1.1, 19.89], [6.483, -0.039, 23.552], [6.401, 0.857, 19.802], [9.98, 6.58, 22.084], [10.19, 3.792, 20.017], [1.707, 3.768, 18.36], [8.401, 4.588, 19.534], [4.73, 7.694, 21.793], [2.742, 9.047, 19.388], [1.265, -0.097, 19.528], [2.767, 8.64, 16.488], [4.731, 9.167, 23.182], [8.242, 5.166, 21.598], [2.981, -0.038, 23.553], [8.228, 7.692, 21.796], [2.975, 2.449, 17.434], [3.024, 1.072, 20.067], [6.494, 3.872, 19.84], [6.477, 8.02, 23.61], [4.731, 2.446, 21.79], [6.482, 5.21, 23.552], [4.731, 3.917, 23.181], [1.112, 5.259, 19.489], [8.277, 2.538, 18.778], [9.984, 5.211, 23.557], [2.981, 5.212, 23.555], [2.982, 8.022, 23.608], [8.242, -0.086, 21.598], [1.233, 5.164, 21.598], [9.983, -0.04, 23.555], [9.754, 7.527, 18.042], [9.813, 6.332, 19.854], [8.231, 2.443, 21.795], [3.048, 6.102, 19.853], [7.904, 8.79, 18.346], [-0.223, 9.313, 18.728], [1.23, 7.692, 21.797], [7.223, 2.16, 14.55], [3.111, 7.623, 18.027], [2.98, 6.582, 22.082], [6.479, 6.581, 22.084], [1.231, 9.167, 23.183], [4.469, 3.599, 18.383], [4.975, 8.654, 18.478], [1.201, 6.787, 18.098], [4.736, -0.082, 21.597], [9.983, 2.77, 23.605], [8.232, 9.166, 23.182], [6.479, 2.771, 23.606], [1.234, 2.443, 21.793], [1.234, 3.916, 23.182], [8.475, 0.255, 18.654], [2.983, 2.77, 23.607], [6.363, 6.529, 19.83], [4.919, 5.135, 19.544], [6.48, 1.333, 22.082], [9.634, 4.341, 17.61], [9.647, 1.021, 17.141], [8.234, 3.916, 23.182], [4.554, -0.108, 19.45], [1.886, 2.153, 15.824], [6.227, 2.4, 18.304], [9.982, 1.33, 22.081], [4.732, 5.167, 21.596], [7.073, 0.844, 17.207], [5.47, 3.211, 12.142], [5.935, 5.498, 14.891], [5.1, 0.013, 12.426], [7.984, 6.06, 17.811], [6.67, 3.947, 16.937], [9.496, 7.61, 16.151], [0.13, 6.716, 12.807], [8.514, 10.105, 15.155], [10.091, 0.586, 15.433], [8.272, 4.722, 16.556], [1.708, 7.572, 14.336], [4.516, 1.118, 17.871], [4.234, 1.696, 14.132], [8.294, 8.372, 15.192], [7.077, 0.652, 15.433], [8.344, 3.452, 12.584], [1.491, 1.221, 18.124], [2.967, 2.763, 14.633], [5.185, 4.76, 16.291]]}, "run_times": ["melt and quench of 2 cells with the learned potential PET-MAD, 64 runs (163 atoms): 2,420 to 5,878 s each on 4 vCPUs (AMD EPYC, Intel Xeon).", "r²SCAN relaxation, 127 runs (163 atoms): 106 to 1,000 s each on 16 vCPUs (AMD EPYC, Intel Xeon).", "HSE06 single point, 4 runs (163 atoms): 404 to 1,352 s each on 16 vCPUs (AMD EPYC, Intel Xeon)."]}